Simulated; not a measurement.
{"formula": "Nb2Al", "space_group": "P4_2/mnm", "property": "surface energy and work function", "of": {"face": "(0 0 1)", "terminations": ["4 Nb, with Nb6Al5 at 1.29 Å beneath it as cut", "Nb6Al5, with 4 Nb at 1.29 Å beneath it as cut"]}, "method": {"name": "r²SCAN on a slab", "program": "dft", "known_error": "In our r²SCAN tests, work functions were 0.2 eV too low on average and up to 0.7 (37 faces of 16 crystals), and five elements' mean surface energies within 21% of measurement; compounds' are untested."}, "notes": ["The surface stress is rough: in our test on one face of a metal, it went from 0.8 to 1.9 N/m with the mesh and the thickness.", "The cut breaks 30.2 Nb–Al (2.83 to 3.04 Å) and 26.2 Nb–Nb (2.55 to 3.30 Å) bonds per nm², for the two new faces together.", "The slab's two sides differ, so its energy and stress are their means, and any pair of numbers is in the order of the terminations.", "The slab is bare and stoichiometric. A learned potential (PET-OMat) chose its cut and starting positions, from which r²SCAN relaxed it, with its middle held. A reconstruction may have been missed, and no other thickness was tried."], "structure": {"cell": {"a": 9.968, "c": 5.16}, "sites": [["Nb", "4f", 0.3961, 0.3961, 0], ["Nb", "8i", 0.1273, 0.465, 0], ["Nb", "8j", 0.1814, 0.1814, 0.2528], ["Al", "2a", 0, 0, 0], ["Al", "8i", 0.0669, 0.739, 0]], "relaxed_in": "r²SCAN", "starting_structure": "a calculated one from the Materials Project", "slab": {"atoms": 60, "thickness_A": 10.3, "surface_cell": {"a": 9.97, "b": 9.97, "gamma": 90.0}}}, "values": {"mean_surface_energy_J_per_m2": 2.35, "work_function_eV": [3.69, 4.22], "mean_tensile_surface_stress_averaged_over_directions_N_per_m": 2.4, "outer_atoms_move_out_from_slab_middle_A": [{"Nb": -0.14}, {"Nb": {"least": -0.2, "greatest": -0.09}, "Al": -0.07}]}, "ground_state": {"method": "r²SCAN", "program": "dft", "energy_above_hull_meV_per_atom": 0, "magnetic_order": "none"}, "notes_on_the_results": {"notes": ["Another cut of this face gives 2.38 J/m²."]}, "run_times": {"this_property": ["The learned potential PET-OMat, first guess at the structure, which DFT may not use (30 atoms): 9 s on 4 vCPUs (AMD EPYC).", "The learned potential PET-OMat, screening and relaxations of candidate slabs, 4 runs: from 36 s (at most 112 atoms, 1 face) to 1.8 min (at most 200 atoms, 4 faces) on 16 vCPUs (AMD EPYC), summing to 4.7 min.", "r²SCAN relaxation in a fixed cell, 5 runs (60 atoms, cell with vacuum): from 58 s (16 k-points, 6 steps) to 2.0 min (21 k-points, 7 steps) on 16 vCPUs (AMD EPYC), summing to 7.9 min.", "r²SCAN single point, 8 runs: from 29 s (30 atoms, 468 k-points) to 2.4 min (60 atoms, 66 k-points, cell with vacuum) on 16 vCPUs (AMD EPYC), summing to 9.8 min.", "Together these used 6.0 vCPU-hours.", "These runs were for 5 cuts of its faces together."]}}